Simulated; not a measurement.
{"formula": "C16H9ClF3N3O2", "space_group": "Pc", "property": "Bader charges", "method": {"name": "r²SCAN+rVV10, with Bader's analysis of the density", "program": "our DFT code", "known_error": "In our tests on over 100 crystals, our DFT code's and VASP's mean charges of an element differed by 0.01 e in the median, and by about 0.3 e at most, in perchlorates, where our DFT code's match a calculation with all the electrons."}, "notes": ["Sites are numbered by element in the order of the structure's list, and are given only where an element's atoms differ by 0.05 e or more.", "A Bader charge is not an oxidation state: in a salt it's usually smaller, and in an alloy it also counts how the atoms share the space.", "Our own script averages the atoms' charges, and gives any maximum of the density on a bond between two like atoms of a non-metal or metalloid to those atoms.", "The remaining notes are on the crystal's structure and ground state.", "In a crystal of molecules, the gap in r²SCAN+rVV10 was typically 35 to 45% narrower than by G₀W₀ in our tests."], "caution": "The crystal's structure or ground state is in some doubt; see the notes after the results.", "values": {"mean_charges_e": {"C": 0.32, "H": 0.14, "O": -0.8, "N": -0.81, "Cl": -0.24, "F": -0.68}, "charges_of_unlike_sites_e": {"C1": 0.03, "C2": 0.02, "C3": 0.03, "C4": 0.0, "C5": -0.01, "C6": 0.03, "C7": 0.6, "C8": 1.09, "C9": 1.5, "C10": -0.02, "C11": -0.02, "C12": 0.0, "C13": 0.0, "C14": -0.02, "C15": -0.01, "C16": 1.83, "H1": 0.09, "H2": 0.08, "H3": 0.07, "H4": 0.52, "H5": 0.08, "H6": 0.12, "H7": 0.09, "H8": 0.08, "H9": 0.1, "O1": -0.36, "O2": -1.24, "N1": -0.55, "N2": -0.54, "N3": -1.33}, "mean_basin_volumes_Å3": {"C": 9.3, "H": 6.0, "O": 15.0, "N": 14.8, "Cl": 31.0, "F": 15.3}}, "structure": {"cell": {"a": 10.622, "b": 5.037, "c": 13.647, "beta": 92.39}, "sites": [["C", "2a", 0, 0.0077, 0], ["C", "2a", 0.0162, 0.0643, 0.0994], ["C", "2a", 0.0653, 0.197, 0.4568], ["C", "2a", 0.0976, 0.0912, 0.6567], ["C", "2a", 0.1476, 0.3496, 0.5146], ["C", "2a", 0.1636, 0.2996, 0.6151], ["C", "2a", 0.2401, 0.4763, 0.6777], ["C", "2a", 0.3451, 0.3586, 0.1559], ["C", "2a", 0.4586, 0.4443, 0.5262], ["C", "2a", 0.5028, 0.2948, 0.8737], ["C", "2a", 0.5298, 0.4933, 0.4368], ["C", "2a", 0.5718, 0.2611, 0.7904], ["C", "2a", 0.6256, 0.3143, 0.4163], ["C", "2a", 0.6689, 0.4362, 0.7721], ["C", "2a", 0.696, 0.3505, 0.3344], ["C", "2a", 0.7464, 0.4011, 0.6841], ["H", "2a", 0.0509, 0.2412, 0.3795], ["H", "2a", 0.1094, 0.0536, 0.7348], ["H", "2a", 0.1961, 0.5132, 0.4811], ["H", "2a", 0.4392, 0.1493, 0.0527], ["H", "2a", 0.4269, 0.1574, 0.8875], ["H", "2a", 0.5491, 0.0992, 0.7409], ["H", "2a", 0.6459, 0.1508, 0.4659], ["H", "2a", 0.7721, 0.215, 0.3196], ["H", "2a", 0.9647, 0.2258, 0.1311], ["O", "2a", 0.2942, 0.2831, 0.3023], ["O", "2a", 0.4444, 0.2209, 0.5601], ["N", "2a", 0.2114, 0.4748, 0.2684], ["N", "2a", 0.3765, 0.2145, 0.2325], ["N", "2a", 0.4096, 0.3361, 0.0699], ["Cl", "2a", 0.8951, 0.1969, 0.9286], ["F", "2a", 0.7156, 0.4196, 0.1132], ["F", "2a", 0.7337, 0.1591, 0.6436], ["F", "2a", 0.8703, 0.4367, 0.7064]], "relaxed_in": "r²SCAN+rVV10", "starting_structure": "a measured one from the Crystallography Open Database"}, "ground_state": {"method": "r²SCAN+rVV10", "program": "our DFT code", "energy_above_hull_meV_per_atom": 353, "magnetic_order": "none"}, "notes_on_the_results": {"notes": ["The basins leave out 3% of the cell, where the density is under 0.001 electrons per bohr³.", "The remaining notes are on the crystal's structure and ground state.", "The crystal's relaxation moved far from the starting structure.", "Its volume ends 7% smaller than in the measured structure from which it began. The calculation leaves out thermal and zero-point expansion."]}, "run_times": {"this_property": ["Our DFT code, r²SCAN+rVV10 single point with Bader charges (68 atoms, 60 k-points): 91 s on 16 vCPUs (Intel Xeon)."]}}